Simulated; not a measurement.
{"formula": "ScInO3", "space_group": "R-3", "property": "point defect", "of": {"defect": "Cl on O's site"}, "method": {"name": "HSE06 supercell at one k-point, with the atoms held where r²SCAN left them after a search in PBEsol, and corrected for its size", "program": "VASP 6.6.1, with our DFT code for the band gap and the permittivities, and pydefect 0.10.1 for the correction", "known_error": "Twenty donors' levels were 0.13 eV from measured ones on average, but the eight deeper than 0.1 eV were 0.3 off and the worst 1.2."}, "notes": ["Charges from +1 to −1 were calculated, in a supercell of 60 atoms whose images lie 9.6 Å apart. There, at one mean-value k-point, away from Γ, VASP relaxed eleven defect structures with PBEsol, and then, with r²SCAN, the best at each charge that the defect held. A relaxation stops, often at its first step in the second functional, once it is predicted to gain under 4 meV more in the first or 8 meV in the second, and that gain is counted. One that runs out of steps may have up to 50 meV left. The size correction (after Kumagai and Oba) uses a static permittivity of 14.4 to 16.0 by axis.", "Only the nearest neighbours are listed, so longer bonds may be left out.", "The remaining notes are on the crystal's structure and ground state.", "The gap in r²SCAN is typically 20 to 30% too narrow, by our tests."], "caution": "Some of these results are doubtful; see the notes after them.", "values": {"host_band_gap_eV": 4.88, "stable_charges": [1, -1], "further_charges_may_be_stable": true, "transition_levels": [{"charges": "+1/-1", "above_valence_band_eV": 4.82, "below_conduction_band_eV": 0.05}]}, "structure": {"cell": {"a": 5.418, "c": 14.408}, "sites": [["Sc", "6c", 0, 0, 0.1455], ["In", "6c", 0, 0, 0.3579], ["O", "18f", 0.0082, 0.3029, 0.7519]], "relaxed_in": "r²SCAN", "starting_structure": "a calculated one from the Open Quantum Materials Database"}, "ground_state": {"method": "r²SCAN", "program": "our DFT code", "energy_above_hull_meV_per_atom": 37, "magnetic_order": "none"}, "notes_on_the_results": {"notes": ["VASP then ran HSE06 on three of the defect's structures and on the perfect cell, with the atoms held. Those are the states that were stable in r²SCAN or might become so, and the hybrid hasn't tested any other charge. The valence-band top is the perfect cell's highest level, moved by r²SCAN's step from its k-point to the true top, and the gap of 4.9 eV is HSE06's by our DFT code.", "As the Fermi level rises through the gap, the defect's charge goes from +1 to −1. (+1/−1) lies 4.82 eV above the valence-band top and 0.05 eV below the conduction-band bottom. It takes more than one electron at once, but there the charge 0 lies 0.02 eV higher by a hydrogen-like estimate, so near that a negative U isn't shown.", "Counting from the valence-band top, the study from r²SCAN's energies, in the same gap, has (+1/0) at 4.63 eV. That study's energy at a charge of 0 isn't plain r²SCAN's, whose self-interaction tends to spread a carrier. The trapped electron's energy is taken from its orbital, as calculated in the same structure without that carrier. Not all of that study's levels are settled.", "At a charge of +1, it has 2 Sc at 2.38 to 2.53 Å and 2 In at 2.39 to 2.56 Å, where O had 2 Sc at 2.07 to 2.19 Å and 2 In at 2.13 to 2.26 Å. At a charge of −1, it has 2 Sc at 2.39 to 2.51 Å and 2 In at 2.41 to 2.76 Å, where O had 2 Sc at 2.07 to 2.19 Å and 2 In at 2.13 to 2.26 Å.", "No starting structure put a second electron into the first one's distortion, so a state with two may lie lower than any here, which would deepen its level or add one.", "A charge of 0 came out stable in r²SCAN, and here its energy is only an estimate, so the level that skips it may be false.", "The level (+1/−1) lies so near the conduction-band bottom that the charge −1 may not be stable. HSE06 often makes so wide a gap too narrow, by a few tenths of an eV or, in the widest, by over 2 eV, so levels may lie further from one edge or both than is given, and one just inside the true gap may be missed."]}, "run_times": {"this_property": ["Our DFT code, r²SCAN single point (10 atoms, 98 k-points): 6 s on 4 vCPUs (Intel Xeon 6975P-C).", "Our DFT code, HSE06 single point with band energies (10 atoms, 50 k-points, bands at 2 k-points): 25 s on 16 vCPUs (AMD EPYC).", "Our DFT code, r²SCAN single point with band energies (10 atoms, 196 k-points, bands at 4 k-points): 4 s on 4 vCPUs (AMD EPYC 9R45).", "Our DFT code, r²SCAN DFPT Γ-point phonons, permittivity and Born charges with their ground state (10 atoms, 98 k-points, further k-points of its own for the field's response): 34 s on 4 vCPUs (Intel Xeon Platinum 8488C).", "pydefect, finite-size charge corrections, 16 runs: 2 to 3 s each on 4 vCPUs (AMD EPYC), summing to 35 s.", "Its runs, timed or not, include those on the perfect crystal, and the semilocal search for the defect's structures."]}}